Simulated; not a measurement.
{"formula": "Mn3(SeO3)4", "space_group": "P-1", "property": "effective masses", "method": {"name": "r²SCAN+U+rVV10 without spin–orbit coupling or phonons, as the bare bands' conductivity masses, averaged over each edge's carriers at 300 K", "program": "The DFT code and BoltzTraP2 26.3.1"}, "notes": ["A carrier's mass is the harmonic mean over directions.", "The distance to the next band is the least at one k-point, among the states within 0.1 eV of the edge.", "A density-of-states mass is that of one band with both spins which would hold as many carriers.", "The moments are held in their order, which a real crystal may have lost at 300 K. Another order, even of nearly the same energy, can halve or double a heavy mass.", "These masses can depend strongly on the U, and with the same U two codes differed by a quarter in one of our tests. Real carriers in such a crystal may hop as small polarons, which are left out.", "Coordinates of k are in the reciprocal axes of the conventional cell.", "The remaining notes are on the crystal's structure and ground state.", "In our tests on oxides, the gap in r²SCAN with a U missed measured ones by 0.5 eV on average, and was about as often too wide as too narrow.", "r²SCAN+U+rVV10 can choose the wrong magnetic order, or give one to a crystal that really has none."], "caution": "Some of these results are doubtful; see the notes after them.", "structure": {"cell": {"a": 8.277, "b": 8.245, "c": 9.957, "alpha": 73.1, "beta": 93.73, "gamma": 57.71}, "sites": [["Mn", "1a", 0, 0, 0], ["Mn", "1b", 0, 0, 0.5], ["Mn", "2i", 0.0686, 0.2487, 0.2304], ["Mn", "2i", 0.0629, 0.6103, 0.3235], ["Se", "2i", 0.2697, 0.1933, 0.9644], ["Se", "2i", 0.2941, 0.1272, 0.5695], ["Se", "2i", 0.3071, 0.6766, 0.8355], ["Se", "2i", 0.3542, 0.7174, 0.329], ["O", "2i", 0.0479, 0.4216, 0.8647], ["O", "2i", 0.1018, 0.102, 0.6017], ["O", "2i", 0.1039, 0.7495, 0.9132], ["O", "2i", 0.1501, 0.7973, 0.1931], ["O", "2i", 0.141, 0.7261, 0.6745], ["O", "2i", 0.2011, 0.2799, 0.3846], ["O", "2i", 0.2206, 0.31, 0.6372], ["O", "2i", 0.2366, 0.9143, 0.3942], ["O", "2i", 0.2159, 0.0209, 0.9587], ["O", "2i", 0.2801, 0.1765, 0.1409], ["O", "2i", 0.3358, 0.5308, 0.4352], ["O", "2i", 0.4431, 0.4235, 0.9046]], "relaxed_in": "r²SCAN+U+rVV10 (U = 1.7 eV on Mn)", "starting_structure": "a calculated one from the Materials Project"}, "values": {"electron_mass_mₑ": 4.9, "electron_masses_by_direction_mₑ": {"at 4° from [1−11]": 2.6, "at 21° from [10−1]": 5.3, "at 3° from b": 20}, "electron_mass_within_layers_mₑ": 5.7, "electron_density_of_states_mass_mₑ": 3.1, "effective_density_of_conduction_states_at_300_K_per_cm3": 1.4e+20, "conduction_bottom_at": "zone-boundary point k = (0.5, 0, 0)", "distance_to_the_next_conduction_band_of_its_spin_eV": 0.07, "distance_to_the_conduction_bottom_of_the_other_spin_eV": 1.81, "hole_mass_mₑ": 7.1, "hole_masses_by_direction_mₑ": {"at 2° from [1−11]": 3.5, "at 13° from b": 10, "at 22° from [1−1−1]": 25}, "hole_mass_within_layers_mₑ": 7.4, "hole_density_of_states_mass_mₑ": 4.5, "effective_density_of_valence_states_at_300_K_per_cm3": 2.4e+20, "valence_top_at": "Γ", "distance_to_the_next_valence_band_of_its_spin_eV": 0.11, "distance_to_the_valence_top_of_the_other_spin_eV": 1.18}, "ground_state": {"method": "r²SCAN+U+rVV10", "program": "dft", "energy_above_hull_meV_per_atom": 42, "magnetic_order": "ferromagnetic", "kind_of_order_is_decided_in_this_method": false}, "notes_on_the_results": {"notes": ["The gap of these bands, 0.71 eV, is well under HSE06's, 1.85, but HSE06 can overstate the gaps of such compounds, so either may be the nearer.", "The remaining notes are on the crystal's structure and ground state.", "The crystal's relaxation moved far from the starting structure.", "The magnetic order is undecided, since the lowest states are too close to rank with confidence.", "The gap depends on the order: in r²SCAN+U+rVV10 and on the same k-points, another state, with opposed spins and no net moment, has a gap that is 0.22 eV wider."], "on_the_method": {"known_error": "We have no test on magnets or on bands as narrow as its electrons' and holes', whose masses depend strongly on the functional and the U, and whose real carriers often hop as small polarons."}}, "run_times": {"this_property": ["r²SCAN+U+rVV10 single point with band energies, 8 runs (38 atoms, 96 k-points, spin-polarised): from 73 s (bands at 1 k-point) to 3.5 min (bands at 160 k-points) on 16 vCPUs (AMD EPYC), summing to 22 min.", "BoltzTraP2, band interpolation and Boltzmann transport (38 atoms, 7 bands, 331 irreducible k-points): 4 s on 4 vCPUs (AMD EPYC).", "Together these used 5.9 vCPU-hours."]}}